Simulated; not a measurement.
{"formula": "CoAs3", "space_group": "Im-3", "property": "an insulator's band gap by Slater's half-occupation idea, a semilocal stand-in for GW", "method": {"name": "the DFT-1/2 method, starting from the crystal as relaxed in r²SCAN", "program": "VASP 6.6.1; Quantum ESPRESSO 7.5 for the free atoms' tabulated potentials", "run_in": "PBEsol-1/2", "in_general": "Ferreira, Marques and Teles's method (2008) adds to PBEsol the change in an atom's potential on losing half an electron, cut off to give the widest gap. It is self-consistent, without spin–orbit coupling. Against Tran and Blaha's measured gaps (2017), ours average 0.3 eV too wide for 32 semiconductors (at worst 1.0), and too narrow for five wide-gap oxides (0.5), seven wide-gap halides (1.0), and copper(I) oxide and halides (0.9). Quantum ESPRESSO's atomic code gives that change in the potential, and VASP the levels. Our own scripts trim the change, add it to the PAW data, choose the shells and radii, and find the band edges.", "caveats": ["Its base functional and its rule for d shells were kept here partly because the alternatives overshot measured gaps further, and this crystal may have been among those compared."]}, "structure": {"cell": {"a": 8.201}, "sites": [["Co", "8c", 0.25, 0.25, 0.25], ["As", "24g", 0, 0.1507, 0.3418]], "relaxed_in": "r²SCAN", "starting_structure": "a measured one from the Crystallography Open Database"}, "values": {"band_gap_in_PBEsol-1/2_in_eV": 0.29, "excess_of_the_least_direct_gap_over_the_band_gap_in_PBEsol-1/2_in_eV": 0}, "notes_on_the_results": {"notes": ["Band gap in PBEsol-1/2, by VASP, on the structure that r²SCAN gave: 0.29 eV, direct, at Γ.", "In plain PBEsol, the valence top's projection on the atoms' orbitals is 68% Co d and 19% As s. As 4p came to hold a quarter of it once another shell had been corrected. Half an electron was taken from Co 3d. A quarter of an electron was taken from As 4p, since its atoms are bonded to corrected atoms and share the hole with them.", "The radii were scanned on a coarser k-mesh, where plain PBEsol gives no gap. With Co 3d's potential cut off at 1.99, 2.33 and 2.72 Å, the gap is 0.09, 0.25 and 0.12 eV, against 0.00 without it, so 2.35 Å was taken, at the peak of a curve through those. With As 4p's potential cut off at 1.50, 1.76 and 2.06 Å, the gap is 0.22, 0.28 and 0.25 eV, against 0.21 without it, so 1.81 Å was taken, at the peak of a curve through those.", "With the correction, the projection is 75% As p and 20% Co p at the valence top, and 66% Co d and 21% As s at the conduction bottom. The correction of Co 3d is doubtful, since it ends with much of the conduction bottom and little of the top.", "Band gap in r²SCAN itself, by our DFT code in the ground state: 0.18 eV, direct, at Γ."]}, "run_times": {"this_calculation": ["VASP, PBEsol-1/2 ground state and band-edge search, with the coarser runs that choose the correction (16 atoms, 4×4×4 k-mesh): 17 min on 16 vCPUs (AMD EPYC)."]}}